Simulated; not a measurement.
{"formula": "TiPdSi", "space_group": "P2_1/m", "property": "electric field gradients and quadrupole couplings", "method": {"name": "r²SCAN", "program": "our DFT code", "known_error": "In our tests on 74 crystals, 83 quadrupole couplings of various elements lay typically 10% from the measured ones, and within 25% four times in five, though small ones can be far off."}, "notes": ["The gradients are for atoms at rest. Vzz is the tensor's principal value of largest size. A coupling is the size of eQVzz/h, for the isotope's tabulated quadrupole moment Q (Stone, IAEA, INDC(NDS)-0833, 2021). A site's number counts its element's sites in the structure's order."], "caution": "Some of these results are doubtful; see the notes after them.", "values": {"sites": {"Ti1": {"Vzz_1e21_V_per_m2": 0.77, "asymmetry": 0.93, "Vzz_axis": "along b", "isotope": "49Ti", "quadrupole_coupling_size_MHz": 4.61, "highest_NQR_line_MHz": 0.896}, "Ti2": {"Vzz_1e21_V_per_m2": -1.15, "asymmetry": 0.37, "Vzz_axis": "at 61° to its shortest bond (to Si)", "isotope": "49Ti", "quadrupole_coupling_size_MHz": 6.89, "highest_NQR_line_MHz": 1.46}, "Ti3": {"Vzz_1e21_V_per_m2": -1.04, "asymmetry": 0.27, "Vzz_axis": "at 33° to its shortest bond (to Si)", "isotope": "49Ti", "quadrupole_coupling_size_MHz": 6.23, "highest_NQR_line_MHz": 1.32}, "Pd1": {"Vzz_1e21_V_per_m2": 1.28, "asymmetry": 0.78, "isotope": "105Pd", "quadrupole_coupling_size_MHz": 20.4, "highest_NQR_line_MHz": 5.58}, "Pd2": {"Vzz_1e21_V_per_m2": 1.19, "asymmetry": 0.11, "isotope": "105Pd", "quadrupole_coupling_size_MHz": 19.0, "highest_NQR_line_MHz": 5.7}, "Pd3": {"Vzz_1e21_V_per_m2": 1.64, "asymmetry": 0.27, "isotope": "105Pd", "quadrupole_coupling_size_MHz": 26.2, "highest_NQR_line_MHz": 7.75}, "Si1": {"Vzz_1e21_V_per_m2": 1.75, "asymmetry": 0.2}, "Si2": {"Vzz_1e21_V_per_m2": -0.53, "asymmetry": 0.41}, "Si3": {"Vzz_1e21_V_per_m2": 1.57, "asymmetry": 0.43}}}, "structure": {"cell": {"a": 6.407, "b": 3.768, "c": 10.985, "beta": 90.23}, "sites": [["Ti", "2e", 0.0236, 0.25, 0.2098], ["Ti", "2e", 0.5315, 0.25, 0.1182], ["Ti", "2e", 0.6528, 0.25, 0.4208], ["Pd", "2e", 0.0093, 0.25, 0.5922], ["Pd", "2e", 0.1463, 0.25, 0.9592], ["Pd", "2e", 0.6303, 0.25, 0.7056], ["Si", "2e", 0.2473, 0.25, 0.4173], ["Si", "2e", 0.2671, 0.25, 0.751], ["Si", "2e", 0.7532, 0.25, 0.9139]], "relaxed_in": "r²SCAN", "starting_structure": "a calculated one from the Alexandria database"}, "ground_state": {"method": "r²SCAN", "program": "our DFT code", "energy_above_hull_meV_per_atom": 10, "magnetic_order": "none"}, "notes_on_the_results": {"notes": ["The gradient at Pd1, Pd2 and Pd3 is what is left of large parts that cancel. In our repeats of gradients over 0.3 × 10²¹ V/m² that passed our other checks, our DFT code's and VASP's sizes differed by over a quarter at 3 of 36 sites of Pd and 12 of 55 of Pt.", "At Pd1, Pd2, Pd3, Si1, Si2 and Si3, a coarser mesh of k-points may change the gradient by up to a quarter, or by 0.04 × 10²¹ V/m² where it is small.", "Where the asymmetry is near 1, Vzz's sign and axis say little.", "The remaining notes are on the crystal's structure and ground state.", "The crystal lies 10 meV per atom above another structure of this formula, one from the Materials Project in space group Pnma."]}, "run_times": {"this_property": ["Our DFT code, r²SCAN single point with electric field gradients, 2 runs (18 atoms): 13 s (336 k-points) and 47 s (672 k-points) on 16 vCPUs."]}}